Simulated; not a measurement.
{"case": "P in place of N at the interface of In₀.₂₅Ga₀.₇₅N on GaN(0001)", "method": "The results below are calculated by density functional theory, and not measured. Each follows the name of its functional. The learned potential PET-MAD relaxed 95 starting structures. From its lowest, r²SCAN in our DFT code (PAW, 500 eV, Gaussian smearing of 0.1 eV) relaxed 9 to 0.02 eV/Å on a shifted 4×4 k-mesh, and gave the listed sites' values on 8×8. The cell keeps the clean superlattice's size. HSE06, also in our DFT code, ran on the whole cell at r²SCAN's structures. Its value is its difference from r²SCAN on 4×4, added to r²SCAN's. Taking that on 3×3 instead moves the energies and shifts that are given by up to 0.01 eV. Band edges are the bulk crystal's in the same functional, placed in the cell by the potential at its atoms. For the lower density, only each region's lowest site, and any undistorted rival of a distorted one, were relaxed again by r²SCAN in a wider cell, with spin where they had it and values on 3×3. The meshes leave a change of under about 0.03 eV between the densities unresolved. A site has spin only where a moment is given. Nothing has spin–orbit coupling.", "check_against_measurements": "Eight partition energies, of B, P and As between Si or Ge and SiGe and of Be and Zn at junctions on GaAs and InP, were compared with values worked out from measured concentrations, after scaling to the measured alloy where that differed. r²SCAN had the preferred side right in all eight and missed them by 0.05 eV (root mean square), and HSE06 by 0.07 eV, against 0.12 eV for guessing no preference. Arsenic was tested only against Ge, and the values on Si are means over two ordered alloys, of which that with 25% Ge gave P no preference. No measurement tested the segregation energies to the interface itself, the shifts, the offsets, any interstitial, any other dopant or host, or any other sort of junction.", "numerical_checks": "In 13 cases at such junctions, r²SCAN single points in VASP came within 0.02 eV of our DFT code's for one segregation energy each and any shift, and a finer k-mesh moved those by up to 0.02 eV. A longer search found no lower site for that energy. In eight more, with Li, Na, Cu, Br, Tl, Pb, Sc and Cd, r²SCAN in VASP came within 0.03 eV.", "limits": "This is one ordered interface at 0 K, with one dopant atom in each cell. It has no steps, dislocations, vacancies, clusters or second phases, which can dominate a real sample, and nothing tests whether so much of the dopant would dissolve.", "interface": "Calculated figures here are r²SCAN's, unless another method is named. The cell is a coherent (0001) superlattice of 23 Å of GaN and 24 Å of In₀.₂₅Ga₀.₇₅N, in the wurtzite structure, at r²SCAN's lattice constant of GaN (a = 3.183 Å). The In₀.₂₅Ga₀.₇₅N is compressed by 2.8% in the plane. The In₀.₂₅Ga₀.₇₅N is an ordered stand-in for the random alloy, in which every N has one In and three Ga neighbours. The two interfaces have opposite polarisation charges, and the doped one, in the cell's middle, has the In₀.₂₅Ga₀.₇₅N on the Ga-polar face. In the clean cell no carriers screen those charges, so an electron's energy changes by +0.24 eV/nm upwards through the GaN and by −0.24 through the In₀.₂₅Ga₀.₇₅N. These fields depend on the layers' thicknesses, and a dopant's carriers can screen them. The atoms and the period were relaxed in r²SCAN from the ideal lattice's sites. No intermixed or stepped interface was tried, and there are no dislocations.", "definitions": "The segregation energy is that of the cell with P on the lowest site found at the interface, less that with it on the lowest found in one side's interior, both in place of N. It is negative where the dopant prefers the interface, which reaches from about 4.4 Å under the boundary to 2.7 Å over it. The boundary is the height at which GaN, below, meets In₀.₂₅Ga₀.₇₅N. The energies in sites count from that lowest site at the interface. Every cell is neutral and has one dopant, so in an interior too the dopants form a sheet. Its carriers can pass to the other side, 1 to 2 nm away, so that reference isn't a bulk crystal's at a set Fermi level. The shift is the rise that the dopant gives to the bands of In₀.₂₅Ga₀.₇₅N against those of GaN, from the electrostatic potential at each side's deep atoms, followed along its slope to the boundary. Only one of the cell's two interfaces is doped. An offset is the edge of In₀.₂₅Ga₀.₇₅N less that of GaN. It wasn't tried in place of Ga or In or as an interstitial, where it may lie lower.", "warnings": ["Some of these results are doubtful; see the notes after them."], "dopant_density_in_1e14_per_cm2": 2.85, "segregation_energy_eV": {"from the interior of GaN": {"r2SCAN": -0.39, "HSE06": -0.4}, "from the interior of In₀.₂₅Ga₀.₇₅N": {"r2SCAN": -0.16, "HSE06": -0.13}}, "band_offset_shift_eV": {"r2SCAN": -0.14, "HSE06": -0.15}, "lowest_site_at_the_interface": {"relaxed_in": "r2SCAN", "place": "the first atomic layer of In₀.₂₅Ga₀.₇₅N", "sort": "in place of N", "height_over_the_boundary_A": 1.0, "neighbours": "4 Ga at 2.17 to 2.23 Å", "replaces_atom": 75}, "partition_energy_eV": {"inside In₀.₂₅Ga₀.₇₅N less inside GaN": {"r2SCAN": -0.24, "HSE06": -0.26}}, "band_offsets_eV": {"r2SCAN": {"clean": {"valence": 0.21, "conduction": -0.57}, "doped": {"valence": 0.07, "conduction": -0.71}}, "HSE06": {"clean": {"valence": 0.21, "conduction": -0.6}, "doped": {"valence": 0.06, "conduction": -0.75}}}, "at_a_lower_density_in_r2SCAN": {"dopant_density_in_1e14_per_cm2": 0.71, "segregation_energy_eV": {"from the interior of GaN": -0.48, "from the interior of In₀.₂₅Ga₀.₇₅N": -0.09}, "band_offset_shift_eV": -0.04, "neighbours_at_the_interface": "4 Ga at 2.22 to 2.24 Å"}, "sites": [{"relaxed_in": "r2SCAN", "place": "the interior of GaN", "sort": "in place of N", "height_over_the_boundary_A": -12.1, "neighbours": "4 Ga at 2.16 to 2.20 Å", "replaces_atom": 33, "counts_as_the_interface": false, "energy_eV": {"r2SCAN": 0.39, "HSE06": 0.4}}, {"relaxed_in": "r2SCAN", "place": "the sixth atomic layer of GaN", "sort": "in place of N", "height_over_the_boundary_A": -6.9, "neighbours": "4 Ga at 2.16 to 2.20 Å", "replaces_atom": 51, "counts_as_the_interface": false, "energy_eV": {"r2SCAN": 0.39}}, {"relaxed_in": "r2SCAN", "place": "the fourth atomic layer of GaN", "sort": "in place of N", "height_over_the_boundary_A": -4.3, "neighbours": "4 Ga at 2.16 to 2.20 Å", "replaces_atom": 57, "counts_as_the_interface": true, "energy_eV": {"r2SCAN": 0.37}, "band_offset_shift_eV": {"r2SCAN": -0.18}}, {"relaxed_in": "r2SCAN", "place": "the second atomic layer of GaN", "sort": "in place of N", "height_over_the_boundary_A": -1.7, "neighbours": "4 Ga at 2.16 to 2.20 Å", "replaces_atom": 65, "counts_as_the_interface": true, "energy_eV": {"r2SCAN": 0.41}, "band_offset_shift_eV": {"r2SCAN": -0.16}}, {"relaxed_in": "r2SCAN", "place": "the second atomic layer of GaN", "sort": "in place of N", "height_over_the_boundary_A": -1.7, "neighbours": "4 Ga at 2.16 to 2.21 Å", "replaces_atom": 67, "counts_as_the_interface": true, "energy_eV": {"r2SCAN": 0.29}, "band_offset_shift_eV": {"r2SCAN": -0.16}}, {"relaxed_in": "r2SCAN", "place": "the first atomic layer of In₀.₂₅Ga₀.₇₅N", "sort": "in place of N", "height_over_the_boundary_A": 1.0, "neighbours": "4 Ga at 2.17 to 2.23 Å", "replaces_atom": 75, "counts_as_the_interface": true, "energy_eV": {"r2SCAN": 0.0, "HSE06": 0.0}, "band_offset_shift_eV": {"r2SCAN": -0.14, "HSE06": -0.15}}, {"relaxed_in": "r2SCAN", "place": "the interior of In₀.₂₅Ga₀.₇₅N", "sort": "in place of N", "height_over_the_boundary_A": 11.8, "neighbours": "3 Ga at 2.16 Å and 1 In at 2.38 Å", "replaces_atom": 107, "counts_as_the_interface": false, "energy_eV": {"r2SCAN": 0.16, "HSE06": 0.13}}], "change_in_an_electrons_potential_energy": {"about": "In r²SCAN, with the dopant on that lowest site: the median over the other atoms in slices of 4 Å, against the deep atoms of GaN.", "height_over_the_boundary_A": [-22, -18, -14, -10, -6, -2, 2, 6, 10, 14, 18, 22], "eV": [-0.04, -0.02, -0.01, 0.0, 0.03, 0.02, -0.09, -0.07, -0.08, -0.07, -0.06, -0.05]}, "structures": {"about": "Cartesian positions in Å, both relaxed in r²SCAN. The doped one has the lowest site at the interface, and began from PET-MAD's relaxed structure. Atoms count from 1.", "cell": [[6.3656, 0.0, 0.0], [-3.1828, 5.5127, 0.0], [0.0, 0.0, 47.6252]], "boundary_z": 23.07, "clean": ["N 0.000 1.827 0.677", "N -1.602 4.600 0.676", "N 3.183 1.838 0.812", "N 1.601 4.600 0.677", "Ga 1.579 0.912 1.369", "Ga 4.786 0.912 1.369", "Ga 0.000 3.675 1.312", "Ga 3.182 3.690 1.369", "N 1.584 0.915 3.312", "N 4.781 0.915 3.312", "N 0.000 3.676 3.276", "N 3.182 3.684 3.312", "Ga 0.000 1.843 3.950", "Ga -1.588 4.592 3.950", "Ga 3.183 1.838 3.939", "Ga 1.587 4.592 3.950", "N 0.000 1.841 5.897", "N -1.589 4.593 5.897", "N 3.182 1.838 5.890", "N 1.588 4.593 5.897", "Ga 1.592 0.920 6.538", "Ga 4.773 0.920 6.538", "Ga -0.001 3.676 6.546", "Ga 3.182 3.675 6.538", "N 1.591 0.919 8.487", "N 4.774 0.919 8.487", "N -0.001 3.676 8.492", "N 3.182 3.676 8.487", "Ga 0.000 1.838 9.133", "Ga -1.593 4.595 9.133", "Ga 3.182 1.838 9.132", "Ga 1.591 4.595 9.133", "N -0.001 1.838 11.081", "N -1.592 4.595 11.081", "N 3.182 1.838 11.080", "N 1.591 4.595 11.081", "Ga 1.591 0.919 11.726", "Ga 4.773 0.919 11.726", "Ga -0.001 3.676 11.726", "Ga 3.182 3.675 11.726", "N 1.591 0.919 13.674", "N 4.773 0.919 13.674", "N -0.001 3.676 13.675", "N 3.182 3.675 13.674", "Ga -0.001 1.837 14.319", "Ga -1.593 4.595 14.319", "Ga 3.182 1.838 14.320", "Ga 1.591 4.595 14.319", "N -0.002 1.837 16.267", "N -1.594 4.595 16.267", "N 3.181 1.838 16.268", "N 1.591 4.595 16.267", "Ga 1.590 0.919 16.914", "Ga 4.772 0.919 16.914", "Ga -0.002 3.676 16.907", "Ga 3.181 3.675 16.914", "N 1.590 0.919 18.863", "N 4.772 0.919 18.864", "N -0.002 3.675 18.853", "N 3.181 3.675 18.863", "Ga -0.002 1.843 19.503", "Ga -1.589 4.592 19.503", "Ga 3.181 1.838 19.513", "Ga 1.585 4.592 19.504", "N -0.002 1.847 21.450", "N -1.586 4.589 21.450", "N 3.181 1.838 21.468", "N 1.581 4.589 21.450", "Ga 1.579 0.913 22.090", "Ga 4.782 0.913 22.090", "Ga -0.002 3.675 22.125", "Ga 3.181 3.687 22.090", "N 1.507 0.871 24.020", "N 4.854 0.871 24.020", "N -0.002 3.675 24.101", "N 3.180 3.769 24.020", "Ga -0.002 1.816 24.722", "Ga -1.612 4.604 24.722", "In 3.181 1.837 24.815", "Ga 1.608 4.604 24.722", "N -0.002 1.739 26.676", "N -1.678 4.642 26.676", "N 3.181 1.837 26.949", "N 1.674 4.642 26.676", "Ga 1.552 0.896 27.436", "Ga 4.810 0.896 27.436", "In -0.002 3.674 27.480", "Ga 3.181 3.719 27.436", "N 1.494 0.863 29.384", "N 4.869 0.863 29.384", "N -0.001 3.674 29.625", "N 3.182 3.785 29.384", "Ga -0.001 1.798 30.142", "Ga -1.627 4.613 30.142", "In 3.182 1.837 30.155", "Ga 1.625 4.613 30.143", "N -0.001 1.730 32.087", "N -1.685 4.647 32.087", "N 3.182 1.837 32.310", "N 1.684 4.647 32.087", "Ga 1.559 0.900 32.838", "Ga 4.805 0.900 32.838", "In -0.001 3.675 32.864", "Ga 3.182 3.711 32.838", "N 1.499 0.866 34.784", "N 4.866 0.866 34.784", "N 0.000 3.675 35.015", "N 3.182 3.782 34.784", "Ga 0.000 1.800 35.537", "Ga -1.625 4.613 35.536", "In 3.183 1.838 35.562", "Ga 1.624 4.613 35.536", "N 0.000 1.731 37.482", "N -1.685 4.648 37.482", "N 3.183 1.838 37.712", "N 1.684 4.648 37.482", "Ga 1.559 0.901 38.235", "Ga 4.806 0.901 38.235", "In 0.000 3.676 38.259", "Ga 3.182 3.713 38.235", "N 1.500 0.867 40.180", "N 4.865 0.867 40.180", "N 0.000 3.676 40.410", "N 3.183 3.781 40.180", "Ga 0.000 1.800 40.930", "Ga -1.625 4.614 40.930", "In 3.183 1.839 40.966", "Ga 1.625 4.614 40.930", "N 0.000 1.730 42.874", "N -1.685 4.649 42.874", "N 3.183 1.838 43.121", "N 1.685 4.649 42.874", "Ga 1.553 0.898 43.634", "Ga 4.812 0.898 43.634", "In 0.000 3.676 43.645", "Ga 3.183 3.720 43.634", "N 1.487 0.859 45.581", "N 4.878 0.859 45.581", "N 0.000 3.676 45.788", "N 3.183 3.797 45.581", "Ga 0.000 1.813 46.339", "Ga -1.613 4.607 46.339", "In 3.183 1.838 46.310", "Ga 1.613 4.607 46.339"], "doped": ["N 0.012 1.832 0.680", "N -1.589 4.605 0.680", "N 3.195 1.843 0.814", "N 1.613 4.605 0.680", "Ga 1.591 0.917 1.366", "Ga 4.798 0.917 1.366", "Ga 0.012 3.681 1.309", "Ga 3.195 3.695 1.366", "N 1.597 0.921 3.304", "N 4.793 0.921 3.304", "N 0.012 3.681 3.268", "N 3.195 3.689 3.304", "Ga 0.012 1.849 3.937", "Ga -1.575 4.597 3.937", "Ga 3.195 1.844 3.925", "Ga 1.599 4.597 3.937", "N 0.012 1.847 5.878", "N -1.577 4.599 5.878", "N 3.195 1.844 5.872", "N 1.601 4.599 5.878", "Ga 1.604 0.926 6.514", "Ga 4.785 0.926 6.513", "Ga 0.012 3.681 6.521", "Ga 3.195 3.680 6.513", "N 1.603 0.925 8.457", "N 4.786 0.925 8.457", "N 0.012 3.681 8.462", "N 3.195 3.681 8.457", "Ga 0.012 1.843 9.097", "Ga -1.580 4.601 9.097", "Ga 3.195 1.844 9.097", "Ga 1.604 4.601 9.097", "N 0.012 1.844 11.040", "N -1.580 4.600 11.040", "N 3.194 1.844 11.040", "N 1.603 4.600 11.040", "Ga 1.602 0.925 11.679", "Ga 4.787 0.925 11.679", "Ga 0.012 3.681 11.679", "Ga 3.194 3.682 11.679", "N 1.602 0.924 13.621", "N 4.787 0.924 13.621", "N 0.012 3.681 13.623", "N 3.194 3.683 13.621", "Ga 0.012 1.844 14.263", "Ga -1.580 4.600 14.263", "Ga 3.194 1.844 14.254", "Ga 1.603 4.600 14.263", "N 0.011 1.844 16.207", "N -1.580 4.600 16.207", "N 3.194 1.843 16.192", "N 1.602 4.600 16.207", "Ga 1.609 0.928 16.840", "Ga 4.779 0.928 16.840", "Ga 0.011 3.681 16.850", "Ga 3.194 3.674 16.840", "N 1.615 0.932 18.781", "N 4.772 0.932 18.781", "N 0.011 3.681 18.798", "N 3.194 3.666 18.781", "Ga 0.011 1.823 19.407", "Ga -1.598 4.610 19.408", "Ga 3.194 1.843 19.476", "Ga 1.620 4.610 19.407", "N 0.010 1.810 21.339", "N -1.609 4.616 21.340", "N 3.193 1.843 21.454", "N 1.631 4.616 21.339", "Ga 1.581 0.912 22.073", "Ga 4.805 0.912 22.073", "Ga 0.011 3.680 21.819", "Ga 3.193 3.704 22.073", "N 1.517 0.875 24.024", "N 4.868 0.876 24.024", "P 0.011 3.680 24.049", "N 3.193 3.777 24.024", "Ga 0.010 1.668 24.849", "Ga -1.732 4.686 24.849", "In 3.192 1.842 24.825", "Ga 1.753 4.687 24.849", "N 0.011 1.709 26.789", "N -1.696 4.665 26.789", "N 3.193 1.842 26.988", "N 1.718 4.665 26.789", "Ga 1.578 0.909 27.543", "Ga 4.809 0.909 27.543", "In 0.011 3.680 27.496", "Ga 3.194 3.708 27.543", "N 1.514 0.872 29.476", "N 4.875 0.871 29.476", "N 0.011 3.680 29.663", "N 3.194 3.782 29.476", "Ga 0.011 1.811 30.208", "Ga -1.607 4.614 30.208", "In 3.194 1.842 30.254", "Ga 1.630 4.614 30.208", "N 0.011 1.737 32.150", "N -1.671 4.651 32.150", "N 3.194 1.842 32.394", "N 1.694 4.651 32.150", "Ga 1.568 0.903 32.900", "Ga 4.820 0.903 32.900", "In 0.011 3.680 32.928", "Ga 3.194 3.719 32.900", "N 1.509 0.869 34.840", "N 4.880 0.869 34.840", "N 0.012 3.680 35.073", "N 3.194 3.789 34.841", "Ga 0.012 1.804 35.590", "Ga -1.613 4.618 35.590", "In 3.195 1.842 35.608", "Ga 1.636 4.618 35.590", "N 0.012 1.734 37.529", "N -1.673 4.653 37.529", "N 3.194 1.842 37.755", "N 1.696 4.653 37.529", "Ga 1.572 0.906 38.275", "Ga 4.817 0.906 38.276", "In 0.012 3.680 38.299", "Ga 3.194 3.716 38.276", "N 1.512 0.871 40.215", "N 4.877 0.871 40.216", "N 0.012 3.680 40.445", "N 3.195 3.785 40.216", "Ga 0.012 1.804 40.960", "Ga -1.613 4.618 40.960", "In 3.195 1.842 40.995", "Ga 1.636 4.618 40.961", "N 0.012 1.734 42.899", "N -1.674 4.653 42.899", "N 3.195 1.843 43.146", "N 1.698 4.653 42.899", "Ga 1.565 0.902 43.654", "Ga 4.824 0.902 43.654", "In 0.012 3.680 43.663", "Ga 3.195 3.724 43.654", "N 1.498 0.863 45.595", "N 4.891 0.863 45.595", "N 0.012 3.680 45.800", "N 3.195 3.802 45.595", "Ga 0.012 1.818 46.348", "Ga -1.601 4.612 46.348", "In 3.195 1.843 46.316", "Ga 1.625 4.611 46.348"]}, "notes_on_the_results": {"warnings": ["The clean cell has a built-in field, so its band edges are followed to the boundary, and in r²SCAN its offsets change by 0.05 eV for each Å by which that is placed differently."]}, "run_times": ["r²SCAN relaxation in our DFT code, 10 runs (144 atoms): 91 to 245 s each on 16 vCPUs (AMD EPYC).", "search of the dopant's sites with the learned potential PET-MAD (144 atoms): 195 s on 16 vCPUs (AMD EPYC).", "r²SCAN single point in our DFT code, 16 runs (144 atoms): 49 to 397 s each on 16 vCPUs (AMD EPYC, Intel Xeon).", "HSE06 single point in our DFT code, 8 runs (144 atoms): 93 to 212 s each on 32 vCPUs (AMD EPYC).", "r²SCAN relaxation in our DFT code, 4 runs (576 atoms): 253 to 807 s each on 32 vCPUs (AMD EPYC).", "r²SCAN single point in our DFT code, 4 runs (576 atoms): 435 to 795 s each on 60 vCPUs (AMD EPYC, Intel Xeon).", "r²SCAN band edges of a bulk crystal in our DFT code, 4 runs (4 to 16 atoms): 6 to 20 s each on 16 vCPUs (AMD EPYC).", "HSE06 band edges of a bulk crystal in our DFT code, 2 runs (4 to 16 atoms): 10 to 43 s each on 16 vCPUs (AMD EPYC)."]}